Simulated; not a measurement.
{"formula": "Hf3Ir2Zn", "space_group": "Cmmm", "property": "relaxed structure and formation energy", "method": {"name": "r²SCAN", "program": "dft", "known_error": "On alloys and other crystals with few anions or none in our tests, it missed measured formation enthalpies by 0.05 eV per atom and volumes by 1.5% on average. Its competing phases and elements may have used any of our builds. Put on one zero, their energies agreed within 0.13 meV per atom in nine of ten, but about one magnetic run in fifty ended in another state."}, "notes": ["A learned potential took the relaxation's first steps, and DFT finished it. No distortion of lower symmetry was looked for, except any that an order of spins or orbitals brings, so the crystal may be unstable against one.", "The values with spin–orbit coupling rest on a further run, with no atom moved. All the others leave it out.", "The hull is built from a list of measured and predicted phases of these elements, in the same method. Most of those were relaxed by a learned potential and then loosely by DFT, which in a few left the potential's cell as it was.", "In our tests the cohesive energies of 22 transition metals missed by 0.4 eV per atom on average, and a compound carries its elements' errors in proportion.", "The states at the Fermi level are averaged over about 0.1 eV.", "A label such as Hf1 counts that element's sites, in the structure's order.", "The formation energy is relative to hcp Hf, fcc Ir and hcp Zn.", "Our list of phases has no other structure of this formula, so none was compared."], "values": {"formation_energy_eV_per_atom": -0.741, "energy_above_hull_meV_per_atom": 77, "cohesive_energy_eV_per_atom": 6.54, "band_gap_eV": 0.0, "states_at_fermi_level_per_eV_per_atom": 0.62, "unenhanced_sommerfeld_coefficient_mJ_per_K2_per_mol_of_atoms": 1.46, "density_g_per_cm3": 15.6, "volume_Å3_per_atom": 17.48, "magnetic_order": "none", "formation_energy_with_spin_orbit_eV_per_atom": -0.746, "band_gap_with_spin_orbit_eV": 0.0, "states_at_fermi_level_with_spin_orbit_per_eV_per_atom": 0.61, "dimensions_of_bonding": 3, "is_polar": false, "nearest_neighbours_Å": {"Hf–Ir": 2.82, "Hf–Zn": 2.84}, "neighbours": {"Hf1": "4 Ir at 2.82 Å, 4 Zn at 2.84 Å and 6 Hf (4 at 3.21 and 2 at 3.43 Å)", "Hf2": "6 Ir (2 at 2.83 and 4 at 2.84 Å), 2 Zn at 2.85 Å and 6 Hf (2 at 3.16, 2 at 3.21 and 2 at 3.43 Å)", "Ir": "8 Hf (2 at 2.82, 2 at 2.83 and 4 at 2.84 Å), 2 Zn at 3.18 Å and 2 Ir at 3.22 Å", "Zn": "8 Hf (4 at 2.84 and 4 at 2.85 Å) and 4 Ir at 3.18 Å"}, "shortest_distances_of_other_pairs_Å": {"Zn–Zn": 3.43}, "lowest_mixture_of_other_formulas": [{"formula": "Hf2Ir", "space_group": "Pnma", "share_of_atoms": 0.5, "formation_energy_eV_per_atom": -0.812, "structure_is_from": "OQMD"}, {"formula": "HfIrZn", "space_group": "Cmcm", "share_of_atoms": 0.5, "formation_energy_eV_per_atom": -0.824, "structure_is_from": "OQMD"}], "energy_above_that_mixture_meV_per_atom": 77}, "structure": {"cell": {"a": 4.52, "b": 13.539, "c": 3.428}, "sites": [["Hf", "2a", 0, 0, 0], ["Hf", "4i", 0, 0.3314, 0], ["Ir", "4j", 0, 0.1652, 0.5], ["Zn", "2c", 0.5, 0, 0.5]], "relaxed_in": "r²SCAN", "before_relaxation": {"source": "a calculated one from the Alexandria database", "space_group": "Cmmm", "cell": {"a": 4.544, "b": 13.601, "c": 3.447}, "sites": [["Hf", "2a", 0, 0, 0], ["Hf", "4i", 0, 0.3305, 0], ["Ir", "4j", 0, 0.1641, 0.5], ["Zn", "2c", 0.5, 0, 0.5]]}}, "notes_on_the_results": {"notes": ["No lower state came from starting with parallel or opposed spins."]}, "run_times": {"relaxation_and_ground_state": ["The learned potential PET-MAD, first guess at the structure, which DFT may not use (6 atoms): 13 s on 4 vCPUs (AMD EPYC).", "r²SCAN single point, 10 runs: from 7 s (6 atoms, 288 k-points, light settings) to 42 s (12 atoms, 144 k-points, spin-polarised, light settings) on 4 vCPUs (AMD EPYC), summing to 3.3 min.", "r²SCAN single point (12 atoms, 144 k-points, spin-polarised, light settings): 12 s on 16 vCPUs (AMD EPYC).", "r²SCAN relaxation (6 atoms, 336 k-points, 5 steps): 19 s on 4 vCPUs (AMD EPYC).", "r²SCAN relaxation (6 atoms, 864 k-points, 5 steps): 13 s on 16 vCPUs (AMD EPYC).", "r²SCAN single point with band energies (6 atoms, 384 k-points, bands at 318 k-points): 7 s on 16 vCPUs (AMD EPYC).", "r²SCAN single point with density of states (6 atoms, 243 k-points, 1,944-point k-mesh for the density of states): 17 s on 4 vCPUs (AMD EPYC).", "r²SCAN+SOC single point with density of states (6 atoms, 243 k-points, 1,944-point k-mesh for the density of states): 26 s on 16 vCPUs (AMD EPYC).", "Together these used 32 vCPU-minutes."]}}